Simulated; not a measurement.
{"formula": "La3CoSn2", "space_group": "Pnma", "property": "electric field gradients and quadrupole couplings", "method": {"name": "r²SCAN", "program": "dft", "known_error": "In our tests on 74 crystals, none a known magnet or with a U, 83 quadrupole couplings lay typically 10% from the measured ones, but small ones can be far off, and in four salts with nearly degenerate d orbitals Fe's Mössbauer splittings were mostly 1.6 to 3 times too large."}, "notes": ["The gradients are for atoms at rest. Vzz is the tensor's principal value of largest size. A coupling is the size of eQVzz/h, for the isotope's tabulated quadrupole moment Q (Stone, IAEA, INDC(NDS)-0833, 2021). A site's number counts its element's sites in the structure's order.", "Spin–orbit coupling is left out, which can move the gradients at and beside Sn. In our tests it moved some heavy elements' by next to nothing, and Bi's in Bi₂Se₃ by over half.", "The gradients are those of the magnetic state, whose order, uneven filling of the orbitals or slight distortion can give a site a gradient or an asymmetry that the structure's symmetry forbids. Where it makes a site's atoms differ, the largest is given. An NQR line leaves out the hyperfine field of that order, which would split it.", "The remaining notes are on the crystal's structure and ground state.", "r²SCAN puts the magnetic metals Cr, Fe and Co too low in energy beside many of their compounds, so one that has been made can seem unstable, most of all where that element is among its competing phases.", "r²SCAN can give a metal moments that are too large, or that the real one lacks, and can choose the wrong order."], "structure": {"cell": {"a": 12.829, "b": 4.598, "c": 12.229}, "sites": [["La", "4c", 0.0542, 0.25, 0.1322], ["La", "4c", 0.2298, 0.25, 0.7965], ["La", "4c", 0.3775, 0.25, 0.0567], ["Co", "4c", 0.1304, 0.25, 0.3733], ["Sn", "4c", 0.3066, 0.25, 0.4952], ["Sn", "4c", 0.4841, 0.25, 0.8165]], "relaxed_in": "r²SCAN", "starting_structure": "a guess, made by putting other elements into a known structure and scaling its cell"}, "values": {"sites": {"La1": {"Vzz_1e21_V_per_m2": 4.43, "asymmetry": 0.39, "isotope": "139La", "quadrupole_coupling_size_MHz": 22.1, "highest_NQR_line_MHz": 4.65}, "La2": {"Vzz_1e21_V_per_m2": -6.24, "asymmetry": 0.0, "isotope": "139La", "quadrupole_coupling_size_MHz": 31.1, "highest_NQR_line_MHz": 6.66}, "La3": {"Vzz_1e21_V_per_m2": 11.5, "asymmetry": 0.13, "isotope": "139La", "quadrupole_coupling_size_MHz": 57.2, "highest_NQR_line_MHz": 12.2}, "Co": {"Vzz_1e21_V_per_m2": 6.86, "asymmetry": 0.01, "Vzz_axis": "at 79° to its shortest bond (to Sn)", "isotope": "59Co", "quadrupole_coupling_size_MHz": 69.7, "highest_NQR_line_MHz": 14.9}, "Sn1": {"Vzz_1e21_V_per_m2": 4.41, "asymmetry": 0.5}, "Sn2": {"Vzz_1e21_V_per_m2": 3.75, "asymmetry": 0.07}}}, "ground_state": {"method": "r²SCAN", "program": "dft", "energy_above_hull_meV_per_atom": 81, "magnetic_order": "ferrimagnetic"}, "notes_on_the_results": {"notes": ["Among the atoms of Co, Vzz lies along 2 different directions.", "By Löwdin's projections, Co's d orbitals hold 7.79 electrons, and dxy + dx²−y² − (dxz + dyz)/2 − dz² is −0.03, with z along the axis of Vzz. These counts move charge from anions to cations, so they compare only between sites with like neighbours, and to about 0.03 electron. A positive imbalance makes Vzz more positive, but uneven p orbitals, which aren't counted, often outweigh it.", "At La1, La2, La3, Sn1 and Sn2, a coarser mesh of k-points may change the gradient by up to a quarter, or by 0.04 × 10²¹ V/m² where it is small."]}, "run_times": {"this_property": ["r²SCAN single point with electric field gradients, 2 runs (24 atoms, spin-polarised): 4.6 min (126 k-points) and 8.3 min (264 k-points) on 16 vCPUs (Intel Xeon).", "r²SCAN single point (24 atoms, 144 k-points, spin-polarised): 4.3 min on 16 vCPUs (Intel Xeon).", "Together these used 4.6 vCPU-hours."]}}